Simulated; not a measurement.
{"formula": "CsAgHgSe2", "space_group": "Cmme", "property": "effective masses", "method": {"name": "r²SCAN+rVV10 without spin–orbit coupling or phonons, as the bare bands' conductivity masses, averaged over each edge's carriers at 300 K", "program": "The DFT code and BoltzTraP2 26.3.1", "known_error": "In our tests against HSE06 with spin–orbit coupling, r²SCAN's mean masses were 8% off for the electrons of 12 semiconductors and 13% off for the holes of nine, which were mostly too light."}, "notes": ["A carrier's mass is the harmonic mean over directions.", "The distance to the next band is the least at one k-point, among the states within 0.1 eV of the edge.", "Spin–orbit coupling on its heavy atoms can change the masses markedly.", "Coordinates of k are in the reciprocal axes of the conventional cell.", "The remaining notes are on the crystal's structure and ground state.", "r²SCAN+rVV10 puts Cu's and Ag's filled d levels too high, so such a compound's gap is typically 0.6 to 1.1 eV too narrow, and can close."], "structure": {"cell": {"a": 6.509, "b": 14.377, "c": 6.498}, "sites": [["Cs", "4g", 0, 0.25, 0.2388], ["Ag", "4c", 0, 0, 0], ["Hg", "4b", 0.25, 0, 0.5], ["Se", "8m", 0, 0.1159, 0.7194]], "relaxed_in": "r²SCAN+rVV10", "starting_structure": "a calculated one from the Alexandria database"}, "values": {"electron_mass_mₑ": 0.27, "electron_masses_by_direction_mₑ": {"along b": 0.18, "along a": 0.35, "along c": 0.39}, "electron_density_of_states_mass_mₑ": 0.28, "effective_density_of_conduction_states_at_300_K_per_cm3": 3.7e+18, "conduction_bottom_at": "Γ", "distance_to_the_next_conduction_band_eV": 0.44, "hole_mass_mₑ": 0.69, "hole_masses_by_direction_mₑ": {"along b": 0.39, "along a": 0.96, "along c": 1.4}, "hole_density_of_states_mass_mₑ": 0.77, "effective_density_of_valence_states_at_300_K_per_cm3": 1.7e+19, "valence_top_at": "zone-boundary point k = (0, 0, 0.5)", "distance_to_the_next_valence_band_eV": 0.26}, "ground_state": {"method": "r²SCAN+rVV10", "program": "dft", "energy_above_hull_meV_per_atom": 33, "magnetic_order": "none"}, "run_times": {"this_property": ["r²SCAN+rVV10 single point with band energies (10 atoms, 36 k-points, bands at 42 k-points): 23 s on 4 vCPUs (Intel Xeon).", "r²SCAN+rVV10 single point with band energies, 5 runs (10 atoms, 36 k-points): from 18 s (bands at 182 k-points) to 60 s (bands at 320 k-points) on 16 vCPUs (Intel Xeon), summing to 2.5 min.", "BoltzTraP2, band interpolation and Boltzmann transport (10 atoms, 3 bands, 558 irreducible k-points): 10 s on 4 vCPUs (AMD EPYC).", "Together these used 42 vCPU-minutes."]}}